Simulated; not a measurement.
{"formula": "BaAuIn6", "space_group": "P4/mmm", "property": "Mössbauer parameters", "of": {"nucleus": "197Au"}, "method": {"name": "r²SCAN", "program": "dft", "known_error": "Those of linear gold(I) were 11 to 38% too small, and those of square-planar gold(III) up to 1.9 mm/s off, most of all where the measured one is near zero."}, "notes": ["Spin–orbit coupling is left out, which can move the gradients at and beside Au and In. In our tests it moved some heavy elements' by next to nothing, and Bi's in Bi₂Se₃ by over half.", "The line was fitted to shifts from −1.47 to +2.45 mm/s, so one outside that range may be further off."], "values": {"sites": {"Au": {"isomer_shift_mm_per_s": null, "quadrupole_splitting_mm_per_s": 0.47, "Vzz_1e21_V_per_m2": 4.43, "asymmetry": 0, "Vzz_axis": "along c"}}}, "structure": {"cell": {"a": 4.954, "c": 8.973}, "sites": [["Ba", "1a", 0, 0, 0], ["Au", "1b", 0, 0, 0.5], ["In", "2h", 0.5, 0.5, 0.1554], ["In", "4i", 0, 0.5, 0.3326]], "relaxed_in": "r²SCAN", "starting_structure": "a calculated one from the Alexandria database"}, "ground_state": {"method": "r²SCAN", "program": "dft", "energy_above_hull_meV_per_atom": 8, "magnetic_order": "none"}, "notes_on_the_results": {"notes": ["The parameters are for atoms at rest. Velocities are for the γ ray of 77.3 keV. The splitting has the sign of eQVzz, for the ground level's tabulated quadrupole moment Q of +547 mb (Stone, IAEA, INDC(NDS)-0833, 2021).", "At Au the isomer shift comes out as +2.89 mm/s.", "At Au, a coarser mesh of k-points changes the quadrupole splitting by 0.08 mm/s.", "By Löwdin's projections in the DFT code, Au's d orbitals hold 9.61 electrons, and dxy + dx²−y² − (dxz + dyz)/2 − dz² is −0.02, with z along the axis of Vzz. These counts move charge from anions to cations, so they compare only between sites with like neighbours, and to about 0.03 electron. A positive imbalance makes Vzz more positive, but uneven p orbitals, which aren't counted, often outweigh it.", "The isomer shift is against a source in Pt, from the density at the nucleus by a straight line that is fitted to the measured shifts of 12 sites. It misses those by nearly a fifth of their range, so the shift isn't given as a value."]}, "run_times": {"this_property": ["r²SCAN single point with electric field gradients (8 atoms, 1,728 k-points): 91 s on 4 vCPUs (Intel Xeon).", "r²SCAN single point with electric field gradients on a coarser k-mesh as a check (8 atoms, 810 k-points): 26 s on 4 vCPUs (Intel Xeon).", "r²SCAN single point (8 atoms, 392 k-points): 24 s on 4 vCPUs (AMD EPYC).", "Together these used 9.4 vCPU-minutes."]}}